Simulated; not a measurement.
{"material": "ZrGa₂ on InGaAs₂(001)", "family": "metallic compounds on III–V and II–VI semiconductors", "design": {"semiconductor": "InGaAs2", "face": "(001)", "contact": "ZrGa2"}, "name": "ZrGa₂ on InGaAs₂(001)", "semiconductor": "InGaAs2", "semiconductor_face": "(001)", "contact": "ZrGa2", "contact_structure": "relaxed from COD 1522709", "contact_space_group": "Cmmm", "spin": "none, so any magnetic order is left out", "terminating_element": null, "segregated_element": null, "method": "Periodic cells of alternating semiconductor and contact, each with two interfaces and its own orientation of the contact, which takes the strain. The learned potential PET-MAD chose each cell's endings and arrangement. Our DFT code then relaxed all but the semiconductor's middle in r²SCAN (PAW, 480 eV). A barrier joins r²SCAN's Fermi level to the bulk's HSE06 band edges through the electrostatic potential in that middle, with spin–orbit coupling in the valence edge. It and the interface energy are means of the cell's two interfaces. The interface energy is against the bulk semiconductor and the strained contact, whose strain energy is the learned potential's, at the chemical potentials given, which are in the middle of any range that is left free, and against the pure element for any added atoms. That with no reservoir has each cell at the potentials that favour it least, of those that the two crystals allow with the difference between the two mixed elements held as given. A relaxation has settled once its forces are under 0.12 eV/Å and the next step promises under 0.03 eV, or once they are under 0.35 eV/Å and two steps have gained under 0.03 eV.", "check_against_measurements": {"summary": "This method failed its comparison with measurements on such contacts. Against 47 published barriers of cleanly laid contacts on III–V crystals, nearly all pure metals and two on an antimony-covered face, it was 0.30 eV off (root mean square), and 0.19 eV too low on average. The difference between two contacts on one crystal was 0.22 eV off, which is worse than the 0.17 eV of predicting none, though the difference between two semiconductors under one metal did beat that. These compounds, the ordered alloys and interface energies are unchecked. So these values are this method's, and aren't known to be a real contact's.", "properties": {}}, "notes": ["arsenic's chemical potential is against its layers as r²SCAN relaxed them, which lie much further apart than in grey arsenic", "every interface is clean and at 0 K; the search lets the outer 3 to 4 Å of each crystal mix, which for a reactive metal can take up most or all of the contact, as that may be only 11 Å thick", "the search is short and can miss the lowest arrangement, and the barriers have no image lowering or band bending", "the k-mesh is shifted to leave out the zone's centre, so states at a band's very edge aren't sampled; a negative barrier means that the Fermi level lies in the band, and its size is rough", "VASP supplied the band edges' small steps from the k-mesh to the true extrema, and the spin–orbit shift", "the two mixed elements' chemical potentials differ as the energies of formation of InAs and GaAs do, or as nearly as the contact allows", "InGaAs₂ is an ordered crystal, which stands for the alloy with equal parts"], "caution": "Some of these results are doubtful; see the notes after them.", "electron_barrier_eV": -0.2, "hole_barrier_eV": 0.72, "hse06_band_gap_eV": 0.52, "interface_energy_J_per_m2": 0.6, "interface_energy_with_no_reservoir_J_per_m2": 1.28, "values_are": "means over the cells", "cells_without_a_result": 0, "barrier_standard_error_eV": 0.1, "barrier_standard_error_is": "from the 0.14 eV by which such a contact's cells usually scatter", "chemical_potentials_against_the_elements_eV": {"In": -0.36, "Ga": -0.49, "As": -0.36, "Zr": -0.87}, "cells": [{"contact_face": "(010)", "contact_strains_percent": [4.3, 0.7], "area_angstrom2": 69.0, "formula": "As37Ga56In16Zr26", "electron_barrier_eV": -0.14, "hole_barrier_eV": 0.66, "interface_energy_J_per_m2": 0.36, "rough_electron_barriers_at_the_semiconductors_upper_and_lower_faces_from_the_field_in_its_middle_eV": [0.01, -0.3], "k_mesh": [4, 4, 1], "largest_force_eV_per_angstrom": 0.069, "relaxation_settled": true, "thickest_mixed_layer_angstrom": 1.9, "contact_atoms": 66, "contact_atoms_over_3.6_angstrom_from_the_semiconductors": 47, "structure_from_the_learned_potential": {"lattice_angstrom": [[8.308, 0.0, 0.0], [0.0, 8.308, 0.0], [-4.152, 2.051, 43.317]], "species": ["Zr", "Zr", "Zr", "Zr", "Ga", "Ga", "Ga", "Ga", "Ga", "Ga", "Ga", "Ga", "Zr", "Zr", "Zr", "Zr", "As", "As", "As", "As", "Zr", "In", "In", "In", "In", "As", "As", "As", "As", "Ga", "Ga", "Ga", "Ga", "As", "As", "As", "As", "In", "In", "In", "In", "As", "As", "As", "As", "Ga", "Ga", "Ga", "Ga", "As", "As", "As", "As", "In", "In", "In", "In", "As", "As", "As", "As", "Ga", "Ga", "Ga", "Ga", "As", "As", "As", "As", "In", "In", "In", "In", "As", "As", "As", "As", "Ga", "Ga", "Ga", "Ga", "Zr", "As", "As", "As", "As", "As", "Zr", "Zr", "Zr", "Zr", "Ga", "Ga", "Ga", "Ga", "Ga", "Ga", "Ga", "Ga", "Zr", "Zr", "Zr", "Zr", "Ga", "Ga", "Ga", "Ga", "Ga", "Ga", "Ga", "Ga", "Zr", "Zr", "Zr", "Zr", "Ga", "Ga", "Ga", "Ga", "Ga", "Ga", "Ga", "Ga", "Zr", "Zr", "Zr", "Zr", "Ga", "Ga", "Ga", "Ga", "Ga", "Ga", "Ga", "Ga"], "cartesian_positions_angstrom": [[6.27, 4.201, -16.552], [2.042, 4.201, -16.55], [6.27, -0.017, -16.551], [2.042, -0.017, -16.55], [4.156, 2.093, -16.197], [4.158, 6.249, -16.19], [8.312, 2.094, -16.131], [8.312, 6.249, -16.027], [6.263, 2.093, -14.411], [2.054, 2.091, -14.408], [6.137, 6.246, -14.359], [2.181, 6.246, -14.358], [4.158, 4.066, -13.986], [4.159, 0.119, -13.982], [8.31, 0.043, -13.853], [8.313, 4.141, -13.855], [2.09, 8.272, -11.982], [2.093, 4.198, -11.983], [6.224, 4.192, -11.985], [6.226, 8.263, -11.98], [4.158, 6.24, -11.834], [2.112, 2.08, -10.345], [6.201, 2.076, -10.346], [1.812, 6.232, -10.182], [6.497, 6.221, -10.176], [4.153, 6.236, -8.797], [8.31, 2.082, -8.739], [4.157, 2.08, -8.709], [8.311, 6.239, -8.413], [0.005, 0.13, -7.226], [8.312, 4.037, -7.228], [4.159, 0.013, -7.359], [4.158, 4.15, -7.361], [6.21, 8.313, -5.933], [6.208, 4.15, -5.934], [2.108, 0.005, -5.932], [2.108, 4.15, -5.933], [6.231, 6.231, -4.323], [6.231, 2.077, -4.323], [2.077, 6.231, -4.323], [2.077, 2.077, -4.323], [0.0, 6.231, -2.726], [8.308, 2.077, -2.726], [4.154, 6.231, -2.726], [4.154, 2.077, -2.726], [0.0, 0.0, -1.363], [8.308, 4.154, -1.363], [4.154, 0.0, -1.363], [4.154, 4.154, -1.363], [6.231, 8.308, 0.0], [6.231, 4.154, 0.0], [2.077, 0.0, 0.0], [2.077, 4.154, 0.0], [6.231, 6.231, 1.597], [6.231, 2.077, 1.597], [2.077, 6.231, 1.597], [2.077, 2.077, 1.597], [0.0, 6.231, 3.195], [8.308, 2.077, 3.195], [4.154, 6.231, 3.195], [4.154, 2.077, 3.195], [0.0, 0.0, 4.557], [8.308, 4.154, 4.557], [4.154, 0.0, 4.557], [4.154, 4.154, 4.557], [6.223, 8.278, 5.928], [6.227, 4.182, 5.933], [2.086, -0.029, 5.929], [2.082, 4.183, 5.934], [6.177, 2.077, 7.466], [2.122, 2.077, 7.468], [6.162, 6.234, 7.583], [2.141, 6.236, 7.585], [8.303, 1.934, 8.978], [-0.003, 6.294, 9.149], [4.151, 2.038, 9.125], [4.153, 6.144, 9.272], [0.005, 4.157, 10.167], [4.155, 8.295, 10.491], [4.153, 4.003, 10.625], [0.0, 6.984, 11.524], [0.001, 1.861, 11.572], [1.957, 3.988, 11.934], [6.356, 3.987, 11.933], [2.101, 0.11, 11.97], [6.21, 0.108, 11.971], [4.155, 6.173, 13.49], [1.617, 6.196, 13.734], [6.692, 6.19, 13.734], [2.063, 2.062, 13.997], [6.253, 2.062, 13.997], [4.158, 0.135, 14.492], [4.164, 3.969, 14.542], [0.008, 4.017, 14.564], [0.005, 0.11, 14.589], [2.072, 4.151, 16.246], [6.247, 4.151, 16.246], [2.066, 8.279, 16.241], [6.25, 8.282, 16.24], [4.158, 6.224, 16.546], [4.156, 2.043, 16.598], [0.001, 6.21, 16.645], [0.004, 2.075, 16.68], [6.222, 6.226, 18.49], [6.225, 2.072, 18.508], [2.094, 6.226, 18.49], [2.091, 2.072, 18.51], [0.006, 4.141, 18.549], [0.006, 8.298, 18.535], [4.159, 4.154, 18.499], [4.159, 8.277, 18.51], [0.003, 6.226, 20.401], [0.002, 2.058, 20.423], [4.158, 6.217, 20.404], [4.158, 2.065, 20.398], [6.237, 4.143, 20.758], [6.234, 8.295, 20.763], [2.08, 4.142, 20.758], [2.084, 8.296, 20.762], [0.006, 4.144, 22.628], [0.005, 8.296, 22.638], [4.16, 4.144, 22.626], [4.16, 8.296, 22.614], [6.242, 6.21, 22.966], [6.239, 2.075, 22.966], [2.074, 6.21, 22.965], [2.078, 2.075, 22.965], [4.16, 6.208, 24.845], [4.16, 2.095, 24.847], [0.005, 6.231, 24.884], [0.005, 2.068, 24.882], [6.257, 4.144, 24.889], [6.23, 8.298, 24.849], [2.066, 4.144, 24.888], [2.095, 8.298, 24.848]]}, "structure_relaxed_in_r2scan": {"lattice_angstrom": [[8.308, 0.0, 0.0], [0.0, 8.308, 0.0], [-4.153, 2.058, 43.329]], "species": ["Zr", "Zr", "Zr", "Zr", "Ga", "Ga", "Ga", "Ga", "Ga", "Ga", "Ga", "Ga", "Zr", "Zr", "Zr", "Zr", "As", "As", "As", "As", "Zr", "In", "In", "In", "In", "As", "As", "As", "As", "Ga", "Ga", "Ga", "Ga", "As", "As", "As", "As", "In", "In", "In", "In", "As", "As", "As", "As", "Ga", "Ga", "Ga", "Ga", "As", "As", "As", "As", "In", "In", "In", "In", "As", "As", "As", "As", "Ga", "Ga", "Ga", "Ga", "As", "As", "As", "As", "In", "In", "In", "In", "As", "As", "As", "As", "Ga", "Ga", "Ga", "Ga", "Zr", "As", "As", "As", "As", "As", "Zr", "Zr", "Zr", "Zr", "Ga", "Ga", "Ga", "Ga", "Ga", "Ga", "Ga", "Ga", "Zr", "Zr", "Zr", "Zr", "Ga", "Ga", "Ga", "Ga", "Ga", "Ga", "Ga", "Ga", "Zr", "Zr", "Zr", "Zr", "Ga", "Ga", "Ga", "Ga", "Ga", "Ga", "Ga", "Ga", "Zr", "Zr", "Zr", "Zr", "Ga", "Ga", "Ga", "Ga", "Ga", "Ga", "Ga", "Ga"], "cartesian_positions_angstrom": [[6.251, 4.177, -16.565], [2.063, 4.176, -16.565], [6.25, -0.007, -16.565], [2.064, -0.005, -16.565], [4.158, 2.085, -16.148], [4.158, 6.24, -16.199], [8.31, 2.085, -16.119], [8.311, 6.24, -16.104], [6.283, 2.086, -14.381], [2.03, 2.086, -14.383], [6.195, 6.238, -14.397], [2.121, 6.239, -14.398], [4.156, 4.062, -13.988], [4.157, 0.109, -13.982], [8.31, -0.02, -13.882], [8.311, 4.19, -13.881], [2.105, 8.298, -11.99], [2.103, 4.179, -11.991], [6.209, 4.177, -11.992], [6.208, 8.297, -11.988], [4.155, 6.233, -11.896], [2.117, 2.084, -10.341], [6.194, 2.083, -10.34], [1.827, 6.238, -10.192], [6.483, 6.236, -10.191], [4.155, 6.234, -8.783], [8.31, 2.081, -8.728], [4.155, 2.081, -8.684], [8.309, 6.234, -8.433], [0.002, 0.122, -7.23], [8.31, 4.038, -7.23], [4.156, -0.001, -7.36], [4.156, 4.161, -7.36], [6.207, 8.31, -5.926], [6.207, 4.154, -5.926], [2.104, 0.002, -5.926], [2.104, 4.154, -5.926], [6.231, 6.231, -4.323], [6.231, 2.077, -4.323], [2.077, 6.231, -4.323], [2.077, 2.077, -4.323], [0.0, 6.231, -2.726], [8.308, 2.077, -2.726], [4.154, 6.231, -2.726], [4.154, 2.077, -2.726], [0.0, 0.0, -1.363], [8.308, 4.154, -1.363], [4.154, 0.0, -1.363], [4.154, 4.154, -1.363], [6.231, 8.308, 0.0], [6.231, 4.154, 0.0], [2.077, 0.0, 0.0], [2.077, 4.154, 0.0], [6.231, 6.231, 1.597], [6.231, 2.077, 1.597], [2.077, 6.231, 1.597], [2.077, 2.077, 1.597], [0.0, 6.231, 3.195], [8.308, 2.077, 3.195], [4.154, 6.231, 3.195], [4.154, 2.077, 3.195], [0.0, 0.0, 4.557], [8.308, 4.154, 4.557], [4.154, 0.0, 4.557], [4.154, 4.154, 4.557], [6.22, 8.287, 5.92], [6.224, 4.184, 5.926], [2.089, -0.021, 5.92], [2.084, 4.185, 5.926], [6.198, 2.083, 7.484], [2.108, 2.083, 7.485], [6.169, 6.24, 7.584], [2.137, 6.24, 7.584], [8.306, 1.874, 8.976], [-0.001, 6.282, 9.129], [4.153, 2.034, 9.127], [4.154, 6.14, 9.262], [0.001, 4.124, 10.122], [4.154, 8.291, 10.512], [4.154, 3.994, 10.647], [-0.0, 7.035, 11.495], [0.0, 1.845, 11.622], [1.947, 3.993, 11.927], [6.362, 3.994, 11.926], [2.091, 0.103, 11.96], [6.217, 0.104, 11.96], [4.155, 6.194, 13.509], [1.621, 6.177, 13.701], [6.69, 6.176, 13.702], [2.052, 2.06, 13.97], [6.261, 2.06, 13.971], [4.156, 0.144, 14.518], [4.157, 3.967, 14.503], [0.002, 4.006, 14.548], [0.002, 0.112, 14.551], [2.064, 4.157, 16.242], [6.25, 4.158, 16.242], [2.062, 8.289, 16.241], [6.251, 8.288, 16.242], [4.156, 6.229, 16.561], [4.158, 2.068, 16.594], [0.004, 6.221, 16.649], [0.002, 2.073, 16.681], [6.229, 6.226, 18.511], [6.22, 2.069, 18.526], [2.085, 6.226, 18.512], [2.094, 2.069, 18.524], [0.003, 4.152, 18.553], [0.004, 8.295, 18.559], [4.158, 4.155, 18.524], [4.158, 8.297, 18.524], [0.003, 6.218, 20.427], [0.004, 2.07, 20.433], [4.158, 6.23, 20.422], [4.156, 2.061, 20.419], [6.235, 4.149, 20.756], [6.245, 8.298, 20.763], [2.08, 4.15, 20.755], [2.07, 8.297, 20.764], [0.003, 4.143, 22.644], [0.004, 8.301, 22.648], [4.158, 4.143, 22.622], [4.157, 8.3, 22.639], [6.232, 6.213, 22.955], [6.227, 2.077, 22.957], [2.084, 6.211, 22.956], [2.089, 2.078, 22.957], [4.158, 6.217, 24.866], [4.158, 2.075, 24.87], [0.004, 6.246, 24.862], [0.004, 2.044, 24.858], [6.249, 4.145, 24.87], [6.208, 8.298, 24.846], [2.069, 4.145, 24.872], [2.108, 8.298, 24.845]]}}, {"contact_face": "(010)", "contact_strains_percent": [4.3, 0.7], "area_angstrom2": 86.3, "formula": "As41Ga70In18Zr33", "electron_barrier_eV": -0.25, "hole_barrier_eV": 0.77, "interface_energy_J_per_m2": 0.83, "depth_of_the_deepest_atom_whose_bonding_differs_from_the_bulks_angstrom": 4.5, "k_mesh": [4, 4, 1], "largest_force_eV_per_angstrom": 0.066, "relaxation_settled": true, "thickest_mixed_layer_angstrom": 0.8, "contact_atoms": 83, "contact_atoms_over_3.6_angstrom_from_the_semiconductors": 60, "structure_from_the_learned_potential": {"lattice_angstrom": [[4.154, 8.308, 0.0], [-8.308, 4.154, 0.0], [5.807, 1.774, 40.794]], "species": ["Zr", "Zr", "Zr", "Zr", "Zr", "Ga", "Ga", "Ga", "Ga", "Ga", "Ga", "Ga", "Ga", "Ga", "Ga", "Zr", "Zr", "Zr", "Zr", "Zr", "In", "As", "As", "As", "As", "Zr", "In", "As", "Zr", "In", "Ga", "Ga", "Ga", "Ga", "Ga", "As", "As", "As", "As", "As", "In", "In", "In", "In", "In", "As", "As", "As", "As", "As", "Ga", "Ga", "Ga", "Ga", "Ga", "As", "As", "As", "As", "As", "In", "In", "In", "In", "In", "As", "As", "As", "As", "As", "Ga", "Ga", "Ga", "Ga", "Ga", "As", "As", "As", "As", "As", "In", "In", "In", "In", "In", "As", "As", "As", "As", "As", "Ga", "Ga", "Ga", "Ga", "Ga", "Zr", "As", "As", "As", "As", "As", "As", "Zr", "Zr", "Zr", "Zr", "Zr", "Ga", "Ga", "Ga", "Ga", "Ga", "Ga", "Ga", "Ga", "Ga", "Ga", "Zr", "Zr", "Zr", "Zr", "Zr", "Ga", "Ga", "Ga", "Ga", "Ga", "Ga", "Ga", "Ga", "Ga", "Ga", "Zr", "Zr", "Zr", "Zr", "Zr", "Ga", "Ga", "Ga", "Ga", "Ga", "Ga", "Ga", "Ga", "Ga", "Ga", "Zr", "Zr", "Zr", "Zr", "Zr", "Ga", "Ga", "Ga", "Ga", "Ga", "Ga", "Ga", "Ga", "Ga", "Ga"], "cartesian_positions_angstrom": [[-5.85, 3.353, -14.103], [-0.103, 2.457, -14.023], [-2.623, 5.845, -14.005], [0.808, 8.326, -14.052], [-5.022, 9.034, -14.03], [-2.135, 8.745, -13.727], [0.34, 5.338, -13.69], [-4.62, 12.01, -13.767], [-5.477, 6.231, -13.583], [-2.941, 2.95, -13.587], [-7.156, 4.941, -11.974], [2.046, 6.525, -12.043], [-0.484, 9.991, -12.055], [-1.323, 4.153, -11.836], [-3.623, 7.61, -11.702], [-0.749, 7.077, -11.569], [-3.435, 10.506, -11.506], [-4.309, 4.575, -11.399], [-1.686, 1.076, -11.38], [-6.789, 7.698, -11.333], [-2.061, 5.623, -9.297], [-4.408, 10.549, -8.869], [-1.438, 10.94, -9.772], [-4.843, 6.778, -9.472], [-0.29, 2.484, -9.342], [-6.712, 4.858, -9.04], [1.315, 5.833, -9.352], [0.486, 8.355, -9.459], [-2.362, 8.548, -9.076], [-2.945, 2.861, -9.223], [-4.061, 3.339, -6.772], [-4.458, 8.44, -7.316], [-0.329, 0.126, -7.311], [-0.119, 4.313, -7.521], [-0.046, 9.151, -7.1], [-6.262, 4.209, -6.073], [1.892, 4.137, -5.953], [1.931, 8.313, -5.875], [-1.981, 4.166, -5.854], [-2.209, 8.302, -6.066], [-2.077, 10.385, -4.323], [-6.231, 6.231, -4.323], [2.077, 6.231, -4.323], [-2.077, 2.077, -4.323], [-2.077, 6.231, -4.323], [-4.154, 2.077, -2.726], [-4.154, 6.231, -2.726], [-4.154, 10.385, -2.726], [0.0, 2.077, -2.726], [0.0, 6.231, -2.726], [-4.154, 4.154, -1.363], [-4.154, 8.308, -1.363], [0.0, 0.0, -1.363], [0.0, 4.154, -1.363], [0.0, 8.308, -1.363], [-6.231, 4.154, 0.0], [2.077, 4.154, 0.0], [2.077, 8.308, 0.0], [-2.077, 4.154, 0.0], [-2.077, 8.308, 0.0], [-2.077, 10.385, 1.597], [-6.231, 6.231, 1.597], [2.077, 6.231, 1.597], [-2.077, 2.077, 1.597], [-2.077, 6.231, 1.597], [-4.154, 2.077, 3.195], [-4.154, 6.231, 3.195], [-4.154, 10.385, 3.195], [0.0, 2.077, 3.195], [0.0, 6.231, 3.195], [-4.154, 4.154, 4.557], [-4.154, 8.308, 4.557], [0.0, 0.0, 4.557], [0.0, 4.154, 4.557], [0.0, 8.308, 4.557], [-6.227, 4.146, 5.961], [2.093, 4.105, 5.927], [2.079, 8.341, 5.905], [-2.095, 4.158, 5.963], [-2.081, 8.321, 5.926], [2.136, 6.236, 7.409], [-2.137, 6.268, 7.527], [-2.117, 2.068, 7.55], [-6.19, 6.214, 7.58], [-2.079, 10.371, 7.548], [0.062, 6.277, 8.996], [-0.011, 1.95, 9.113], [-0.038, 10.316, 9.198], [-4.131, 6.269, 9.274], [-4.195, 10.24, 9.135], [-0.039, 4.181, 10.173], [0.069, 8.193, 10.504], [-4.005, 4.133, 10.484], [-3.925, 11.841, 10.966], [-4.533, 8.333, 10.658], [-0.159, 1.907, 11.857], [-1.94, 4.037, 11.848], [-5.837, 4.251, 12.091], [1.708, 3.926, 12.043], [1.71, 8.739, 12.193], [-1.15, 7.103, 12.38], [-3.814, 9.904, 12.647], [-0.183, 5.021, 13.84], [-3.142, 2.599, 13.851], [-5.947, 6.066, 14.013], [-2.587, 8.241, 14.181], [3.244, 7.67, 14.083], [0.327, 7.996, 14.398], [-6.238, 2.983, 14.378], [-3.086, 5.45, 14.478], [-5.482, 8.898, 14.475], [-0.417, 2.163, 14.61], [-4.625, 4.244, 16.195], [-1.349, 6.714, 16.306], [1.12, 3.424, 16.285], [-2.107, 0.955, 16.267], [-3.809, 10.068, 16.361], [-0.865, 9.681, 16.52], [1.55, 6.338, 16.502], [-1.766, 3.849, 16.598], [-4.302, 7.16, 16.618], [-7.458, 4.613, 16.604], [-3.408, 2.599, 18.484], [-5.898, 5.916, 18.522], [-0.077, 5.086, 18.473], [-2.574, 8.419, 18.469], [3.244, 7.576, 18.467], [-2.132, 11.291, 18.521], [-0.485, 2.164, 18.47], [-2.974, 5.52, 18.511], [-5.481, 8.861, 18.494], [0.34, 7.996, 18.449], [-0.888, 9.628, 20.379], [-7.564, 4.667, 20.391], [-1.728, 3.826, 20.382], [-4.232, 7.172, 20.392], [1.57, 6.348, 20.369], [-4.642, 4.252, 20.752], [1.173, 3.422, 20.747], [-1.336, 6.737, 20.744], [-3.811, 10.072, 20.737], [2.01, 9.241, 20.746], [-2.146, 11.312, 22.6], [-0.488, 2.178, 22.608], [-2.98, 5.505, 22.604], [-5.482, 8.829, 22.592], [0.345, 7.991, 22.601], [-3.407, 2.592, 22.952], [-5.888, 5.903, 22.955], [-0.078, 5.086, 22.938], [-2.577, 8.426, 22.952], [3.269, 7.574, 22.946], [-1.741, 3.839, 24.841], [-4.231, 7.172, 24.823], [1.603, 6.342, 24.817], [-0.932, 9.665, 24.859], [-7.546, 4.667, 24.869], [-4.633, 4.236, 24.864], [1.162, 3.416, 24.832], [-1.316, 6.771, 24.833], [-3.819, 10.091, 24.88], [2.011, 9.238, 24.816]]}, "structure_relaxed_in_r2scan": {"lattice_angstrom": [[4.154, 8.308, 0.0], [-8.308, 4.154, 0.0], [5.772, 1.746, 40.83]], "species": ["Zr", "Zr", "Zr", "Zr", "Zr", "Ga", "Ga", "Ga", "Ga", "Ga", "Ga", "Ga", "Ga", "Ga", "Ga", "Zr", "Zr", "Zr", "Zr", "Zr", "In", "As", "As", "As", "As", "Zr", "In", "As", "Zr", "In", "Ga", "Ga", "Ga", "Ga", "Ga", "As", "As", "As", "As", "As", "In", "In", "In", "In", "In", "As", "As", "As", "As", "As", "Ga", "Ga", "Ga", "Ga", "Ga", "As", "As", "As", "As", "As", "In", "In", "In", "In", "In", "As", "As", "As", "As", "As", "Ga", "Ga", "Ga", "Ga", "Ga", "As", "As", "As", "As", "As", "In", "In", "In", "In", "In", "As", "As", "As", "As", "As", "Ga", "Ga", "Ga", "Ga", "Ga", "Zr", "As", "As", "As", "As", "As", "As", "Zr", "Zr", "Zr", "Zr", "Zr", "Ga", "Ga", "Ga", "Ga", "Ga", "Ga", "Ga", "Ga", "Ga", "Ga", "Zr", "Zr", "Zr", "Zr", "Zr", "Ga", "Ga", "Ga", "Ga", "Ga", "Ga", "Ga", "Ga", "Ga", "Ga", "Zr", "Zr", "Zr", "Zr", "Zr", "Ga", "Ga", "Ga", "Ga", "Ga", "Ga", "Ga", "Ga", "Ga", "Ga", "Zr", "Zr", "Zr", "Zr", "Zr", "Ga", "Ga", "Ga", "Ga", "Ga", "Ga", "Ga", "Ga", "Ga", "Ga"], "cartesian_positions_angstrom": [[-5.822, 3.38, -14.113], [-0.057, 2.495, -14.035], [-2.561, 5.862, -14.017], [0.822, 8.352, -14.07], [-4.999, 9.101, -14.039], [-2.118, 8.768, -13.758], [0.382, 5.366, -13.659], [-4.613, 12.064, -13.711], [-5.434, 6.265, -13.62], [-2.918, 2.95, -13.615], [-7.136, 4.987, -11.979], [2.064, 6.571, -12.021], [-0.469, 10.003, -12.046], [-1.316, 4.172, -11.842], [-3.618, 7.622, -11.766], [-0.734, 7.122, -11.569], [-3.433, 10.542, -11.478], [-4.349, 4.599, -11.43], [-1.633, 1.058, -11.321], [-6.734, 7.761, -11.343], [-2.092, 5.693, -9.282], [-4.412, 10.595, -8.883], [-1.391, 11.003, -9.762], [-4.799, 6.731, -9.403], [-0.184, 2.625, -9.371], [-6.767, 4.882, -9.095], [1.3, 5.847, -9.328], [0.476, 8.39, -9.451], [-2.369, 8.58, -9.18], [-2.86, 2.944, -9.301], [-4.066, 3.322, -6.882], [-4.446, 8.47, -7.321], [-0.265, 0.087, -7.242], [-0.163, 4.423, -7.488], [-0.061, 9.135, -7.08], [-6.237, 4.188, -6.025], [1.885, 4.147, -5.953], [1.941, 8.304, -5.865], [-2.026, 4.154, -5.843], [-2.22, 8.304, -6.037], [-2.077, 10.385, -4.323], [-6.231, 6.231, -4.323], [2.077, 6.231, -4.323], [-2.077, 2.077, -4.323], [-2.077, 6.231, -4.323], [-4.154, 2.077, -2.726], [-4.154, 6.231, -2.726], [-4.154, 10.385, -2.726], [0.0, 2.077, -2.726], [0.0, 6.231, -2.726], [-4.154, 4.154, -1.363], [-4.154, 8.308, -1.363], [0.0, 0.0, -1.363], [0.0, 4.154, -1.363], [0.0, 8.308, -1.363], [-6.231, 4.154, 0.0], [2.077, 4.154, 0.0], [2.077, 8.308, 0.0], [-2.077, 4.154, 0.0], [-2.077, 8.308, 0.0], [-2.077, 10.385, 1.597], [-6.231, 6.231, 1.597], [2.077, 6.231, 1.597], [-2.077, 2.077, 1.597], [-2.077, 6.231, 1.597], [-4.154, 2.077, 3.195], [-4.154, 6.231, 3.195], [-4.154, 10.385, 3.195], [0.0, 2.077, 3.195], [0.0, 6.231, 3.195], [-4.154, 4.154, 4.557], [-4.154, 8.308, 4.557], [0.0, 0.0, 4.557], [0.0, 4.154, 4.557], [0.0, 8.308, 4.557], [-6.225, 4.148, 5.936], [2.095, 4.114, 5.918], [2.075, 8.338, 5.881], [-2.096, 4.162, 5.942], [-2.082, 8.325, 5.92], [2.153, 6.248, 7.415], [-2.14, 6.265, 7.529], [-2.133, 2.063, 7.53], [-6.184, 6.208, 7.568], [-2.076, 10.382, 7.553], [0.065, 6.249, 8.97], [-0.02, 1.866, 9.039], [-0.031, 10.325, 9.186], [-4.14, 6.242, 9.27], [-4.183, 10.28, 9.145], [-0.008, 4.106, 10.065], [0.04, 8.175, 10.5], [-3.986, 4.107, 10.535], [-3.894, 11.825, 11.048], [-4.609, 8.326, 10.611], [-0.215, 1.927, 11.841], [-1.874, 4.089, 11.783], [-5.824, 4.142, 12.112], [1.659, 3.899, 12.028], [1.579, 8.868, 12.237], [-1.167, 7.088, 12.383], [-3.838, 9.819, 12.636], [-0.163, 5.006, 13.847], [-3.189, 2.677, 13.823], [-5.963, 6.04, 13.976], [-2.548, 8.242, 14.209], [3.267, 7.719, 13.978], [0.359, 8.015, 14.405], [-6.224, 2.982, 14.433], [-3.077, 5.471, 14.463], [-5.498, 8.884, 14.49], [-0.434, 2.182, 14.595], [-4.62, 4.263, 16.215], [-1.327, 6.713, 16.318], [1.146, 3.455, 16.25], [-2.132, 0.956, 16.211], [-3.826, 10.092, 16.34], [-0.868, 9.694, 16.534], [1.575, 6.35, 16.532], [-1.748, 3.858, 16.604], [-4.276, 7.17, 16.626], [-7.492, 4.649, 16.593], [-3.4, 2.607, 18.485], [-5.88, 5.908, 18.519], [-0.074, 5.098, 18.491], [-2.571, 8.424, 18.494], [3.251, 7.595, 18.481], [-2.144, 11.308, 18.521], [-0.486, 2.182, 18.492], [-2.967, 5.525, 18.522], [-5.481, 8.861, 18.512], [0.344, 8.006, 18.451], [-0.887, 9.642, 20.364], [-7.55, 4.691, 20.391], [-1.732, 3.832, 20.404], [-4.236, 7.176, 20.395], [1.57, 6.364, 20.371], [-4.643, 4.253, 20.784], [1.176, 3.43, 20.79], [-1.341, 6.756, 20.77], [-3.816, 10.075, 20.754], [2.011, 9.248, 20.783], [-2.143, 11.321, 22.588], [-0.487, 2.176, 22.618], [-2.986, 5.509, 22.59], [-5.486, 8.837, 22.591], [0.341, 8.001, 22.594], [-3.408, 2.59, 22.987], [-5.88, 5.911, 22.989], [-0.082, 5.091, 22.969], [-2.584, 8.431, 22.972], [3.265, 7.573, 22.976], [-1.736, 3.83, 24.867], [-4.227, 7.168, 24.867], [1.623, 6.327, 24.852], [-0.919, 9.657, 24.88], [-7.556, 4.67, 24.884], [-4.632, 4.249, 24.882], [1.168, 3.412, 24.851], [-1.322, 6.778, 24.855], [-3.82, 10.085, 24.904], [1.999, 9.231, 24.868]]}}], "notes_on_the_results": {"notes": ["at electron barriers under 0.17 eV the Fermi level is inside r²SCAN's own conduction band, whose electrons may hold the barrier up", "in 1 of its 2 cells the two crystals have mixed, so the interface isn't abrupt: the barrier there is that of the mixed layer found, and not of the contact's own crystal and face, and the interface energy includes the heat of that reaction, as far as this thin cell and short search let it go", "the search could add or remove atoms at the chemical potentials given, as if from a reservoir, and the interface energy includes what that gained; had the two crystals been their only source, with pure elements left over or the alloy's proportions shifted, the same cells would give 1.28 J/m², or less if those elements reacted in turn", "along (001) this ordered alloy is a stack of pure planes, and the search tried only three of each face's four endings, so which parent compound's layer meets the contact, and a surplus of up to a plane, may come from that limit or from only a slight preference", "the calculated gap is 0.2 to 0.4 eV narrower than the measured one"]}, "run_times": ["structure search with the learned potential PET-MAD, 3 runs (115 to 162 atoms): 504 to 872 s each on 16 vCPUs (AMD EPYC, Intel Xeon).", "r²SCAN relaxation in our DFT code, 2 runs (135 to 162 atoms): 159 to 274 s each on 16 vCPUs (AMD EPYC).", "r²SCAN single point in our DFT code (135 atoms): 583 s on 60 vCPUs (AMD EPYC).", "r²SCAN single point in our DFT code (162 atoms): 344 s on 60 vCPUs (AMD EPYC)."]}